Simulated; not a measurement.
{"formula": "Bi2Cu(SeO3)4", "space_group": "P2_1/c", "property": "magnetic ground state among collinear orders", "method": {"name": "r²SCAN", "program": "dft", "known_error": "On insulators without a U in our tests, it told rightly whether a magnet has a net moment or is an antiferromagnet in 124 of 135, missed measured ordered moments by 0.4 μB on average, and gave an order to 9 of 22 that really have none. Its competing phases and elements may have used one too. Put on one zero, their energies agreed within 0.13 meV per atom in nine of ten, but about one magnetic run in fifty ended in another state."}, "notes": ["The moments are spins alone, and a site's is that within a sphere whose radius is about 0.4 of its atom's shortest bond.", "A label such as O3 counts that element's sites, in the structure's order.", "The values with spin–orbit coupling rest on a further run, with no atom moved and the spins started along c. All the others leave it out."], "caution": "Some of these results are doubtful; see the notes after them.", "structure": {"cell": {"a": 4.437, "b": 15.987, "c": 8.222, "beta": 95.18}, "sites": [["Bi", "4e", 0.4932, 0.2282, 0.9579], ["Cu", "2a", 0, 0, 0], ["Se", "4e", 0.0262, 0.6281, 0.8714], ["Se", "4e", 0.4494, 0.5707, 0.2569], ["O", "4e", 0.0509, 0.2194, 0.5239], ["O", "4e", 0.0724, 0.1496, 0.8265], ["O", "4e", 0.2084, 0.0245, 0.2143], ["O", "4e", 0.3291, 0.5714, 0.4476], ["O", "4e", 0.4064, 0.6499, 0.8856], ["O", "4e", 0.4583, 0.1764, 0.2389]], "relaxed_in": "r²SCAN", "starting_structure": "a calculated one from the Materials Project"}, "values": {"magnetic_order": "antiferromagnetic", "kind_of_order_is_decided_in_this_method": false, "net_moment_μB_per_formula_unit": 0.0, "site_moments_μB": {"Cu": [0.68, -0.68], "O3": [0.06, -0.06], "O4": [0.07, -0.07]}, "with_spin_orbit": {"sizes_of_spin_moments_μB": {"Cu": 0.67}}, "without_it_on_the_same_k_points": {"sizes_of_spin_moments_μB": {"Cu": 0.68}}, "list_of_orders": [{"order": "the ground state's order (spins opposed in none of the Cu–Cu pairs at 4.44 Å, none at 8.22 Å and all at 8.99 Å)", "energy_meV_per_magnetic_atom": -0.1}, {"order": "spins opposed in none of the Cu–Cu pairs at 4.44 Å, none at 8.22 Å and half at 8.99 Å", "energy_meV_per_magnetic_atom": -0.1}, {"order": "spins opposed in none of the Cu–Cu pairs at 4.44 Å, all at 8.22 Å and half at 8.99 Å", "energy_meV_per_magnetic_atom": -0.1}, {"order": "parallel spins", "energy_meV_per_magnetic_atom": 0}, {"order": "spins opposed in all of the Cu–Cu pairs at 4.44 Å, none at 8.22 Å and all at 8.99 Å", "energy_meV_per_magnetic_atom": 2.7}]}, "ground_state": {"method": "r²SCAN", "program": "dft", "energy_above_hull_meV_per_atom": 0}, "notes_on_the_results": {"notes": ["By their coarse meshes of k-points, the list's energies can be several meV off.", "The magnetic order is undecided, since the lowest states are too close to rank with confidence. One of them has a net moment of 1.0 μB per formula unit, and the values are for another. Spins are parallel out to 8.87 Å, and opposed in 2/3 of the Cu–Cu pairs at 8.99 Å and in none at 9.69 Å. The spins form alternating (010) layers, 8.0 Å apart.", "This is the lowest state found from ten collinear starts. The list's distances and energies, per Cu, are from rougher runs with fewer k-points, on the structure relaxed from parallel spins. With the full k-points, and relaxed only where that promised a gain, this state lies 0.1 meV per Cu below parallel spins. Relaxing this order promised next to no gain, so its structure is the one to which the parallel start relaxed. The gap depends on the order: in r²SCAN and on the same k-points, another state, with a net moment of 1.0 μB per formula unit, has a gap that is 0.12 eV narrower. The list leaves out further states, from +1.3 up.", "Without a U, the gap in r²SCAN of a compound with moments on an open d shell can be several times too narrow."]}}